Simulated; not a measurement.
{"formula": "NH4BF4", "space_group": "Pnma", "property": "orbital make-up of the electronic states", "method": {"name": "r²SCAN+rVV10, with Löwdin's projections of the states", "program": "our DFT code", "known_error": "In our tests on 61 crystals, our DFT code and VASP agreed within 0.05 eV on a centre and 1 point on a share nine times in ten, but another choice of orbitals often changes a share by 10 to 60% of itself, and typically moves a centre by 0.1 eV, or by 0.3 for an early metal's d and 0.7 for a metal's p."}, "notes": ["Our DFT code projects the states on free atoms' orbitals, made orthogonal by Löwdin's method, and our own script averages over energy, so counts and shares are approximate.", "A shell's centre is the mean energy of the middle 80% of its filled states, over all its element's atoms, and its marks are the means around their 10% and 90% points. Its count includes its share of the bonds, so a formally empty shell has one too.", "What a shell has below the lowest energy that is counted, as in the 2s bands of N, O and F, is left out, so its count can be short.", "Energies are from the valence-band top, and states are counted down to −12 eV. A shell may have gaps between its marks, so its centre is a mean and needn't be a level. Weight in a distant band can pull a mark far out, and the centre too.", "The shares of the highest filled and the lowest empty state are means over any states that are degenerate with them. Those within 0.3 eV can differ, since a flatter band nearby can outweigh that state.", "The remaining notes are on the crystal's structure and ground state.", "In a crystal of molecules, the gap in r²SCAN+rVV10 was typically 35 to 45% narrower than by G₀W₀ in our tests."], "caution": "Some of these results are doubtful; see the notes after them.", "structure": {"cell": {"a": 8.275, "b": 5.895, "c": 6.916}, "sites": [["N", "4c", 0.1792, 0.25, 0.1826], ["H", "4c", 0.2149, 0.25, 0.3244], ["H", "4c", 0.2786, 0.25, 0.0952], ["H", "8d", 0.1106, 0.1091, 0.156], ["B", "4c", 0.089, 0.25, 0.6934], ["F", "4c", 0.2351, 0.25, 0.5897], ["F", "4c", 0.4592, 0.25, 0.936], ["F", "8d", 0.0829, 0.0565, 0.8113]], "relaxed_in": "r²SCAN+rVV10", "starting_structure": "a measured one from the Crystallography Open Database"}, "values": {"filled_shells": {"N 2p": {"electrons_per_atom": 4.2, "centre_eV": -4.64, "lower_mark_eV": -5.4, "upper_mark_eV": -2.8}, "H 1s": {"electrons_per_atom": 0.4, "centre_eV": -4.88, "lower_mark_eV": -5.6, "upper_mark_eV": -3.9}, "B 2p": {"electrons_per_atom": 0.8, "centre_eV": -3.87, "lower_mark_eV": -4.9, "upper_mark_eV": -3.1}, "F 2p": {"electrons_per_atom": 5.6, "centre_eV": -1.7, "lower_mark_eV": -4.7, "upper_mark_eV": -0.1}}, "shares_within_0.3_eV_of_the_valence_band_top_percent": {"F 2p": 99, "N 2p": 1}, "shares_within_0.3_eV_of_the_conduction_band_bottom_percent": {"H 1s": 46, "B 2p": 1, "F 2p": 1, "the rest": 52}, "shares_of_the_highest_filled_state_percent": {"F 2p": 99, "N 2p": 1}, "shares_of_the_lowest_empty_state_percent": {"H 1s": 47, "the rest": 53}}, "ground_state": {"method": "r²SCAN+rVV10", "program": "our DFT code", "energy_above_hull_meV_per_atom": 0, "magnetic_order": "none"}, "notes_on_the_results": {"notes": ["The rest of the states lies in shells that aren't named, such as most elements' outer s, or in no orbital, as between the atoms. At the conduction-band bottom it is so large that the named shells are a poor description.", "The remaining notes are on the crystal's structure and ground state.", "The crystal's relaxation moved far from the starting structure.", "Its volume ends 10% smaller and its cell's a ends 9% shorter than in the measured structure from which it began. The calculation leaves out thermal and zero-point expansion."]}, "run_times": {"this_property": ["Our DFT code, r²SCAN+rVV10 single point with density of states (40 atoms, 60 k-points, 560-point k-mesh for the density of states): 36 s on 16 vCPUs (AMD EPYC)."]}}